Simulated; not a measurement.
{"formula": "Rb4Pt2AsP", "space_group": "Amm2", "property": "relaxed structure and formation energy", "method": {"name": "r²SCAN+rVV10", "program": "our DFT code"}, "notes": ["A learned potential took the relaxation's first steps, and DFT finished it. No distortion of lower symmetry was looked for, except any that an order of spins or orbitals brings, so the crystal may be unstable against one.", "The values with spin–orbit coupling rest on a further run, with no atom moved and the spins started along c. All the others leave it out. In our tests on six compounds, our DFT code and VASP differed by 0.01 eV per atom on average in the coupling's effect on the formation energy.", "The hull is built from a list of measured and predicted phases of these elements, in the same method. Most of those were relaxed by a learned potential and then loosely by DFT, which in a few left the potential's cell as it was.", "In our tests the cohesive energies of 22 transition metals missed by 0.4 eV per atom on average, and a compound carries its elements' errors in proportion.", "The states at the Fermi level are averaged over about 0.1 eV.", "A label such as Rb1 counts that element's sites, in the structure's order.", "The formation energy is relative to bcc Rb, fcc Pt, grey As and black P (measured enthalpies usually start from red P or else from white P, which lies higher).", "Our list of phases has no other structure of this formula, so none was compared.", "r²SCAN+rVV10 can give a metal moments that are too large, or that the real one lacks, and can choose the wrong order."], "caution": "Some of these results are doubtful; see the notes after them.", "structure": {"cell": {"a": 5.763, "b": 10.205, "c": 7.8}, "sites": [["Rb", "4d", 0, 0.1709, 0], ["Rb", "4e", 0.5, 0.1731, 0.2991], ["Pt", "4c", 0.2479, 0, 0.6571], ["As", "2a", 0, 0, 0.4009], ["P", "2b", 0.5, 0, 0.8846]], "relaxed_in": "r²SCAN+rVV10", "before_relaxation": {"source": "a calculated one from the Open Quantum Materials Database", "space_group": "Amm2", "cell": {"a": 5.913, "b": 10.425, "c": 7.91}, "sites": [["Rb", "4d", 0, 0.171, 0], ["Rb", "4e", 0.5, 0.1727, 0.3023], ["Pt", "4c", 0.2478, 0, 0.6597], ["As", "2a", 0, 0, 0.4067], ["P", "2b", 0.5, 0, 0.8833]]}}, "values": {"formation_energy_eV_per_atom": -0.528, "energy_above_hull_meV_per_atom": 15, "cohesive_energy_eV_per_atom": 3.3, "band_gap_eV": 0.0, "states_at_fermi_level_per_eV_per_atom": 0.19, "unenhanced_sommerfeld_coefficient_mJ_per_K2_per_mol_of_atoms": 0.46, "density_g_per_cm3": 6.07, "volume_Å3_per_atom": 28.67, "magnetic_order": "antiferromagnetic", "kind_of_order_is_decided_in_this_method": false, "net_moment_μB_per_formula_unit": 0.0, "formation_energy_with_spin_orbit_eV_per_atom": -0.509, "band_gap_with_spin_orbit_eV": 0.0, "states_at_fermi_level_with_spin_orbit_per_eV_per_atom": 0.25, "dimensions_of_bonding": 3, "is_polar": true, "nearest_neighbours_Å": {"Pt–P": 2.29, "Pt–As": 2.46, "Rb–P": 3.4, "Rb–As": 3.45}, "neighbours": {"Rb1": "2 As at 3.45 and 3.58 Å, 2 P at 3.49 Å, 1 Rb at 3.49 Å and 2 Pt at 3.50 Å [RbAs₂P₂, with angles of 89, 111, 115 and 132°]", "Rb2": "2 P at 3.40 and 3.68 Å, 2 As at 3.47 Å, 5 Rb (1 at 3.53, 2 at 3.65 and 2 at 3.71 Å) and 2 Pt at 3.61 Å", "Pt": "1 P at 2.29 Å, 1 As at 2.46 Å (P–Pt–As 176°) and 2 Pt at 2.86 and 2.91 Å", "As": "2 Pt at 2.46 Å (71° apart) and 8 Rb (2 at 3.45, 4 at 3.47 and 2 at 3.58 Å)", "P": "2 Pt at 2.29 Å (79° apart) and 8 Rb (2 at 3.40, 4 at 3.49 and 2 at 3.68 Å)"}, "lowest_mixture_of_other_formulas": [{"formula": "Rb2PtAs", "space_group": "Cmcm", "share_of_atoms": 0.5, "formation_energy_eV_per_atom": -0.512, "structure_is_from": "Alexandria"}, {"formula": "Rb2PtP", "space_group": "P-3m1", "share_of_atoms": 0.5, "formation_energy_eV_per_atom": -0.574, "structure_is_by_analogy": true}], "energy_above_that_mixture_meV_per_atom": 15}, "notes_on_the_results": {"notes": ["The magnetic order is undecided, since the lowest states are too close to rank with confidence.", "Its electrons could fill whole bands, but these overlap the next by at least 0.83 eV."], "on_the_method": {"known_error": "On compounds with a large volume per atom in our tests, it missed measured formation enthalpies by 0.06 eV per atom and volumes by 1.7% on average. Its competing phases and elements may have used any of our builds. Put on one zero, their energies agreed within 0.13 meV per atom in nine of ten, but about one magnetic run in fifty ended in another state."}}, "run_times": {"relaxation_and_ground_state": ["The learned potential PET-MAD, first guess at the structure, which DFT may not use (8 atoms): 9 s on 4 vCPUs (AMD EPYC).", "Our DFT code, r²SCAN+rVV10 single point, 5 runs (8 atoms): from 11 s (144 k-points, light settings) to 30 s (150 k-points, spin-polarised, light settings) on 4 vCPUs (Intel Xeon), summing to 1.8 min.", "Our DFT code, r²SCAN+rVV10 single point, 10 runs (spin-polarised): from 6 s (8 atoms, 192 k-points, light settings) to 34 s (16 atoms, 210 k-points) on 16 vCPUs (Intel Xeon), summing to 2.7 min.", "Our DFT code, r²SCAN+rVV10 relaxation (8 atoms, 180 k-points, spin-polarised, 6 steps): 19 s on 16 vCPUs (Intel Xeon).", "Our DFT code, r²SCAN+rVV10 single point with band energies (16 atoms, 210 k-points, bands at 120 k-points, spin-polarised): 65 s on 16 vCPUs (Intel Xeon).", "Our DFT code, r²SCAN+rVV10 single point with density of states (16 atoms, 54 k-points, 432-point k-mesh for the density of states, spin-polarised): 66 s on 16 vCPUs (Intel Xeon).", "Our DFT code, r²SCAN+rVV10+SOC single point with density of states (16 atoms, 54 k-points, 432-point k-mesh for the density of states): 1.7 min on 16 vCPUs (Intel Xeon).", "Together these used 2.0 vCPU-hours."]}}